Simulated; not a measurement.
{"formula": "Sr2MgReO6", "space_group": "C2/m", "property": "surface energy and work function", "of": {"face": "(0 0 1)", "termination": "half a plane of Mg, with O at 1.00 Å beneath it as cut"}, "method": {"name": "r²SCAN on a slab", "program": "dft", "known_error": "In our r²SCAN tests on four faces of Fe and Ni, work functions were 0.25 to 1.0 eV too low, and Fe's mean surface energy matched measurement; other magnets' are untested."}, "notes": ["The slab was started in the crystal's magnetic order, and no other was tried at the face.", "The surface stress is rough: in our test on one face of a metal, it went from 0.8 to 1.9 N/m with the mesh and the thickness.", "The moments are sizes, for each element's outermost atoms, however deep those lie. Each is within a sphere whose radius is about 0.4 of its atom's shortest bond, so a change in that bond at the face changes the value by that alone.", "The cut leaves half of one plane on each side, and a face that ends in a whole plane can have very different values.", "The cut breaks 22.4 Sr–O (2.58 to 2.91 Å) and 11.2 Mg–O (2.05 Å) bonds per nm², for the two new faces together.", "The slab is bare and stoichiometric. A learned potential (PET-OMat) chose its cut and starting positions, from which r²SCAN relaxed it. A reconstruction may have been missed, and no other thickness was tried.", "The values leave out spin–orbit coupling.", "The remaining notes are on the crystal's structure and ground state.", "Without a U, r²SCAN can turn an insulating oxide or halide with moments into a metal.", "The magnetic orders were compared without spin–orbit coupling, which is strong on Re, and can change which is lowest.", "r²SCAN can give a metal moments that are too large, or that the real one lacks, and can choose the wrong order."], "structure": {"cell": {"a": 9.651, "b": 5.559, "c": 5.601, "beta": 125.41}, "sites": [["Sr", "4i", 0.2499, 0, 0.749], ["Mg", "2a", 0, 0, 0], ["Re", "2d", 0, 0.5, 0.5], ["O", "4i", 0.2586, 0, 0.2182], ["O", "8j", 0.0206, 0.2582, 0.2795]], "relaxed_in": "r²SCAN", "starting_structure": "a measured one from the Crystallography Open Database", "slab": {"atoms": 120, "thickness_A": 13.7, "surface_cell": {"a": 5.56, "b": 19.3, "gamma": 90.0}}}, "values": {"surface_energy_J_per_m2": 1.38, "work_function_eV": 2.47, "tensile_surface_stress_averaged_over_directions_N_per_m": -0.4, "outer_atoms_move_out_from_slab_middle_A": {"Mg": -0.29}, "moment_within_spheres_of_topmost_atoms_μB": {"Re": {"least": 0.07, "greatest": 0.73}}, "their_moment_within_spheres_in_the_crystal_μB": {"Re": 0.47}}, "ground_state": {"method": "r²SCAN", "program": "dft", "energy_above_hull_meV_per_atom": 0, "magnetic_order": "ferromagnetic"}, "notes_on_the_results": {"notes": ["Another cut of this face gives 1.38 J/m², as the mean of its two sides.", "The remaining notes are on the crystal's structure and ground state.", "The crystal's relaxation began in space group I4/mmm with 10 atoms in the primitive cell, and didn't keep that symmetry.", "The ground state's Fermi level lies about 0.5 eV above a gap of about 1.9 eV, with 1 electron between them for every 10 atoms."]}, "run_times": {"this_property": ["The learned potential PET-OMat, first guess at the structure, which DFT may not use (40 atoms): 12 s on 4 vCPUs (Intel Xeon).", "The learned potential PET-OMat, screening and relaxations of candidate slabs, 5 runs: from 11 s (at most 96 atoms) to 11 min (at most 172 atoms, 9 faces) on 16 vCPUs (AMD EPYC), summing to 28 min.", "r²SCAN relaxation in a fixed cell, 5 runs (spin-polarised, cell with vacuum): from 3.1 min (40 atoms, 49 k-points, 6 steps) to 14 min (120 atoms, 14 k-points, 15 steps) on 16 vCPUs, summing to 41 min.", "r²SCAN single point, 9 runs (spin-polarised): from 2.4 min (40 atoms, 400 k-points) to 7.0 min (160 atoms, 20 k-points, cell with vacuum) on 16 vCPUs (AMD EPYC), summing to 38 min.", "Together these used 28 vCPU-hours.", "These runs were for 5 cuts of its faces together."]}}